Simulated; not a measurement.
{"material": "amorphous SiO₂/largely crystalline HfO₂ with an oxide layer of 50% Rb and 50% Zr", "family": "dipole layers between amorphous silica and largely crystalline hafnia", "design": {"dopant": "Rb", "codopant": "Zr", "share": 50}, "added_cations_1e14_per_cm2": {"Rb": 3.63, "Zr": 3.63}, "method": "Learned potentials made this structure. NEP89 quenched the two films, and PET-MAD relaxed them, and then, with every mass set to 25 u, melted the middle of the stack at 5000 K, held it at 3200 K for 4.5 ps, cooled it to 1400 K in 9 ps and then to 100 K, and relaxed it. r²SCAN at 500 eV (PAW, Γ point, dipole correction) then relaxed it for up to 12 steps, towards 0.12 eV/Å. Atoms tagged 0 stayed where the potentials put them, and those tagged 2 moved as one body. The undoped stacks' and crystalline oxides' values were calculated beforehand in the DFT code, with the same PAW files. A threshold shift is the vacuum step of a blank, which is the same stack with a layer of HfO₂, less this stack's.", "check_against_measurements": "This method missed its check: for six elements, differences between mean shifts were 0.32 V off, where 0.25 was allowed and predicting no change gives 0.44. That supports a large change's direction, and not its size. The other quantities are unchecked. No measured shift was compared for Rb. No measured shift was compared for Zr.", "limits": "There is no silicon channel, gate metal or fixed charge, and the layer was put at the interface by hand. The potentials have no explicit long-range electrostatics. PET-MAD's energies favour large dipoles more than r²SCAN's do, so it probably exaggerates differences between layers. The slab's free faces can set its gap. The melt's height is fixed by an assumed volume for each oxide, which the added thickness mostly repeats.", "note": "This is one small glass. Its step scatters from glass to glass by 0.6 to 1.2 V, depending on the layer, so only the mean of many is a prediction. A state's shares are as the DFT code divides it among the atoms, and another division would give other shares.", "zero_of_the_shifts": "The blank only adds HfO₂ to HfO₂, which should shift nothing, yet its vacuum step lies 0.26 ± 0.05 V from that of the stack with no layer, for an unknown cause. So the zero of these shifts is unsure by about that much, and those from the blank were mostly more negative than the measured ones.", "threshold_shift_of_all_cells_V": {"mean": -1.13, "standard_error": 0.084, "cells": 127, "mean_from_the_stack_with_no_layer": -0.869}, "r2SCAN": {"vacuum_step_hafnia_less_silica_eV": 0.148, "slab_gap_eV": 3.987, "highest_filled_state_shares": {"Si": 0.0, "O": 0.94, "Hf": 0.05, "Zr": 0.0, "Rb": 0.0}, "lowest_empty_state_shares": {"Si": 0.23, "O": 0.72, "Hf": 0.0, "Zr": 0.01, "Rb": 0.04}, "threshold_shift_V": -1.566, "largest_force_left_eV_per_angstrom": 0.275, "dopants": {"Rb": {"effective_coordination_number": 6.11, "oxygen_bond_angstrom": 2.947, "share_of_its_oxygens_on_Si": 0.65, "share_of_its_oxygens_on_Hf": 0.39}, "Zr": {"effective_coordination_number": 5.53, "oxygen_bond_angstrom": 2.097, "share_of_its_oxygens_on_Si": 0.33, "share_of_its_oxygens_on_Hf": 0.67}}, "Si_O_Si_bridges": 44, "oxygens_on_one_Si": 8, "O_O_bonds": 0}, "structure_from_the_learned_potentials": {"cell_angstrom": [10.5, 10.5, 29.0], "elements": "Si O O Si Si Si Si O O Si Si O Si O O O O O O Si O O Si O O O O Si O Si O Si O O O O O O Si O O O Si O Si O Si Si O Si O Si Si O O Si O O O O O O O Si O Si O O O O O O O O O Hf Hf Hf O O O Hf O Hf O Hf O Hf Hf Hf O O O Hf O O Hf Hf O O Hf Hf O O O Hf O O Hf O O Hf O O O O O Hf Hf O O Hf O O Hf O O Hf Hf O O O O O O O O O O O Hf O O O O Zr O O O Zr Rb O O Zr Rb Rb O O O O Zr Rb", "tags": "000110000011010101110110011001011111011101001111100011011110010010101010121212222212222122112112112121211122111211212122112212222111211211211122111111111111111111", "positions_angstrom": [[0.76, 0.581, 5.873], [4.452, 4.374, 8.039], [8.65, 3.185, 6.762], [4.301, 3.758, 12.206], [9.791, 4.234, 10.555], [4.683, 7.5, 6.572], [5.706, 1.906, 5.965], [0.191, 9.733, 6.579], [2.17, 0.05, 5.22], [8.631, 1.666, 6.173], [6.456, 6.885, 10.616], [5.033, 6.341, 10.019], [9.533, 9.768, 7.722], [5.62, 6.047, 15.016], [4.379, 6.017, 5.959], [3.605, 5.002, 16.398], [1.183, 1.844, 6.798], [1.924, 0.942, 11.092], [0.886, 8.293, 11.259], [0.57, 1.574, 11.814], [5.341, 3.475, 5.7], [5.541, 10.016, 9.32], [7.288, 4.496, 12.302], [3.704, 10.429, 7.475], [3.813, 7.754, 7.928], [4.382, 10.387, 11.683], [10.349, 5.689, 11.025], [9.352, 4.511, 7.366], [2.787, 3.875, 6.062], [4.087, 5.572, 14.908], [4.206, 8.718, 5.582], [10.093, 7.055, 14.927], [10.188, 9.796, 9.195], [10.248, 6.835, 13.306], [0.661, 1.815, 13.34], [3.147, 6.768, 18.471], [7.197, 1.58, 5.422], [6.119, 8.377, 11.198], [3.217, 4.364, 9.194], [7.05, 6.056, 11.848], [8.646, 0.603, 7.415], [3.586, 4.081, 10.749], [1.56, 3.396, 7.009], [2.054, 3.38, 8.554], [3.713, 7.076, 9.393], [3.936, 4.556, 13.561], [10.259, 7.139, 11.75], [3.496, 1.188, 11.214], [3.574, 8.39, 10.334], [7.62, 7.162, 7.721], [9.89, 1.242, 5.179], [4.726, 0.668, 8.505], [4.902, 9.267, 10.653], [3.822, 2.22, 12.402], [8.622, 8.436, 7.718], [10.2, 9.343, 10.755], [7.365, 6.863, 9.283], [4.055, 1.542, 9.702], [5.893, 3.732, 11.936], [9.582, 4.357, 8.962], [0.354, 4.46, 6.73], [0.143, 2.892, 10.893], [4.675, 0.869, 5.245], [4.265, 4.461, 6.414], [10.009, 0.276, 11.511], [3.661, 10.243, 5.85], [2.616, 5.9, 9.272], [8.454, 5.859, 7.137], [2.964, 6.706, 14.704], [5.608, 1.663, 7.582], [8.326, 3.925, 11.173], [6.298, 7.531, 6.834], [2.532, 5.02, 20.212], [6.522, 1.669, 23.818], [2.488, 8.598, 19.956], [5.084, 1.668, 22.292], [4.316, 1.625, 18.3], [10.34, 5.163, 22.288], [6.196, 10.417, 22.006], [8.967, 5.162, 23.756], [3.67, 6.923, 21.813], [10.334, 1.668, 22.29], [10.464, 5.339, 20.164], [5.082, 8.669, 22.298], [3.668, 10.421, 21.81], [7.67, 10.416, 23.39], [8.929, 3.408, 21.805], [1.521, 6.761, 19.794], [7.672, 6.916, 23.391], [7.673, 3.413, 23.388], [7.912, 1.665, 19.733], [0.071, 10.43, 18.23], [3.711, 8.673, 23.77], [9.606, 5.386, 17.823], [5.36, 5.234, 20.129], [8.922, 6.918, 21.806], [1.364, 10.336, 19.807], [6.794, 10.382, 19.81], [1.27, 8.668, 23.818], [7.826, 5.056, 19.361], [2.42, 6.918, 23.395], [6.752, 3.428, 19.73], [6.205, 3.416, 21.997], [0.035, 8.714, 20.219], [5.502, 10.303, 18.274], [1.093, 3.637, 19.627], [0.956, 3.416, 21.997], [6.528, 5.164, 23.818], [9.2, 1.547, 18.024], [3.038, 8.585, 16.826], [0.677, 8.156, 15.408], [2.421, 3.416, 23.392], [2.778, 2.96, 18.582], [7.864, 8.642, 19.924], [0.949, 6.918, 22.004], [8.054, 10.206, 17.834], [0.947, 10.419, 22.004], [6.775, 6.858, 19.622], [2.417, 10.419, 23.394], [8.963, 8.668, 23.761], [8.116, 4.847, 16.552], [3.992, 8.714, 18.558], [3.712, 1.668, 23.767], [3.678, 3.414, 21.809], [3.779, 4.818, 18.559], [6.197, 6.919, 22.007], [1.276, 5.165, 23.818], [10.334, 8.668, 22.29], [5.088, 5.165, 22.294], [0.337, 7.312, 18.117], [5.677, 7.173, 17.994], [5.383, 8.635, 20.213], [8.919, 10.418, 21.804], [1.318, 5.08, 17.989], [2.974, 0.189, 18.71], [6.523, 8.667, 23.821], [0.539, 1.692, 20.181], [9.652, 2.073, 16.106], [1.27, 1.671, 23.819], [5.386, 1.608, 20.156], [9.371, 8.727, 18.548], [9.911, 3.409, 18.432], [3.716, 5.167, 23.763], [8.962, 1.663, 23.763], [9.065, 8.204, 11.204], [6.868, 7.108, 16.178], [0.046, 5.77, 15.841], [7.345, 2.161, 17.266], [7.83, 4.195, 13.747], [6.43, 0.385, 16.303], [7.661, 1.469, 10.124], [4.628, 1.289, 16.376], [7.158, 1.378, 14.758], [1.988, 6.888, 16.537], [1.705, 3.026, 15.512], [9.55, 10.289, 14.402], [8.262, 7.109, 17.93], [6.269, 8.952, 15.765], [5.334, 3.487, 18.314], [8.572, 7.511, 15.168], [8.051, 3.079, 15.5], [3.284, 9.537, 14.368]]}, "structure_after_r2SCAN": {"cell_angstrom": [10.5, 10.5, 29.0], "elements": "Si O O Si Si Si Si O O Si Si O Si O O O O O O Si O O Si O O O O Si O Si O Si O O O O O O Si O O O Si O Si O Si Si O Si O Si Si O O Si O O O O O O O Si O Si O O O O O O O O O Hf Hf Hf O O O Hf O Hf O Hf O Hf Hf Hf O O O Hf O O Hf Hf O O Hf Hf O O O Hf O O Hf O O Hf O O O O O Hf Hf O O Hf O O Hf O O Hf Hf O O O O O O O O O O O Hf O O O O Zr O O O Zr Rb O O Zr Rb Rb O O O O Zr Rb", "tags": "000110000011010101110110011001011111011101001111100011011110010010101010121212222212222122112112112121211122111211212122112212222111211211211122111111111111111111", "positions_angstrom": [[0.76, 0.581, 5.873], [4.452, 4.374, 8.039], [8.65, 3.185, 6.762], [4.156, 3.829, 12.195], [9.668, 4.226, 10.552], [4.683, 7.5, 6.572], [5.706, 1.906, 5.965], [0.191, 9.733, 6.579], [2.17, 0.05, 5.22], [8.631, 1.666, 6.173], [6.384, 6.951, 10.593], [4.96, 6.373, 10.033], [9.533, 9.768, 7.722], [5.188, 6.351, 14.77], [4.379, 6.017, 5.959], [3.174, 5.348, 16.212], [1.183, 1.844, 6.798], [1.843, 0.991, 11.012], [0.728, 8.313, 11.308], [0.496, 1.565, 11.801], [5.341, 3.475, 5.7], [5.482, 10.002, 9.339], [7.203, 4.579, 12.236], [3.704, 10.429, 7.475], [3.813, 7.754, 7.928], [4.272, 10.418, 11.658], [10.196, 5.714, 10.974], [9.352, 4.511, 7.366], [2.787, 3.875, 6.062], [3.674, 5.817, 14.701], [4.206, 8.718, 5.582], [9.65, 7.258, 14.749], [10.257, 9.8, 9.16], [9.808, 6.851, 13.182], [0.699, 1.655, 13.343], [2.691, 7.099, 18.258], [7.197, 1.58, 5.422], [6.001, 8.41, 11.229], [3.196, 4.387, 9.159], [7.024, 6.131, 11.799], [8.646, 0.603, 7.415], [3.517, 4.112, 10.713], [1.56, 3.396, 7.009], [2.054, 3.38, 8.554], [3.646, 7.09, 9.384], [3.627, 4.653, 13.471], [10.039, 7.173, 11.658], [3.413, 1.236, 11.16], [3.456, 8.405, 10.317], [7.62, 7.162, 7.721], [9.89, 1.242, 5.179], [4.726, 0.668, 8.505], [4.785, 9.277, 10.642], [3.767, 2.257, 12.353], [8.622, 8.436, 7.718], [10.107, 9.386, 10.712], [7.289, 6.888, 9.266], [4.017, 1.56, 9.67], [5.759, 3.858, 12.03], [9.582, 4.357, 8.962], [0.354, 4.46, 6.73], [0.069, 2.959, 11.021], [4.675, 0.869, 5.245], [4.265, 4.461, 6.414], [9.902, 0.306, 11.484], [3.661, 10.243, 5.85], [2.565, 5.91, 9.213], [8.454, 5.859, 7.137], [2.488, 6.863, 14.405], [5.608, 1.663, 7.582], [8.173, 3.908, 11.108], [6.298, 7.531, 6.834], [2.002, 5.374, 20.015], [5.977, 2.019, 23.528], [2.015, 8.957, 19.675], [4.539, 2.018, 22.002], [3.819, 1.951, 18.02], [9.795, 5.514, 21.998], [5.652, 10.767, 21.715], [8.422, 5.512, 23.466], [3.126, 7.274, 21.522], [9.789, 2.018, 21.999], [9.949, 5.736, 19.861], [4.537, 9.019, 22.008], [3.124, 10.771, 21.52], [7.125, 10.766, 23.1], [8.384, 3.758, 21.514], [1.06, 7.127, 19.575], [7.127, 7.266, 23.1], [7.128, 3.763, 23.098], [7.469, 1.94, 19.617], [-0.344, 10.705, 17.948], [3.166, 9.023, 23.48], [9.142, 5.775, 17.675], [4.816, 5.601, 19.827], [8.378, 7.268, 21.515], [0.914, 10.658, 19.545], [6.307, 10.716, 19.616], [0.725, 9.018, 23.527], [7.296, 5.4, 19.128], [1.875, 7.268, 23.104], [6.306, 3.676, 19.288], [5.66, 3.766, 21.707], [-0.447, 9.067, 19.948], [5.053, 10.633, 18.03], [0.603, 3.992, 19.393], [0.411, 3.766, 21.707], [5.983, 5.514, 23.528], [8.846, 1.871, 18.017], [2.629, 8.824, 16.507], [0.288, 8.343, 15.128], [1.876, 3.766, 23.101], [2.272, 3.263, 18.401], [7.367, 8.995, 19.664], [0.404, 7.268, 21.714], [7.638, 10.602, 17.59], [0.402, 10.769, 21.714], [6.264, 7.188, 19.398], [1.872, 10.769, 23.104], [8.418, 9.018, 23.47], [7.572, 5.3, 16.367], [3.527, 9.04, 18.265], [3.168, 2.018, 23.476], [3.133, 3.764, 21.518], [3.283, 5.144, 18.387], [5.652, 7.269, 21.716], [0.731, 5.515, 23.527], [9.789, 9.019, 22.0], [4.544, 5.515, 22.003], [-0.112, 7.652, 17.864], [5.23, 7.541, 17.722], [4.868, 8.964, 19.935], [8.374, 10.769, 21.513], [0.899, 5.393, 17.766], [2.489, 0.495, 18.386], [5.978, 9.017, 23.53], [-0.078, 2.013, 19.807], [9.25, 2.412, 16.075], [0.725, 2.021, 23.528], [4.895, 1.964, 19.846], [8.892, 9.062, 18.304], [9.387, 3.816, 18.249], [3.171, 5.517, 23.472], [8.418, 2.013, 23.473], [8.916, 8.268, 11.027], [6.448, 7.364, 15.972], [-0.431, 6.006, 15.708], [6.91, 2.633, 17.32], [7.791, 4.311, 13.666], [6.012, 0.647, 16.143], [7.046, 1.166, 12.001], [4.231, 1.6, 16.122], [6.846, 1.725, 14.692], [1.576, 7.118, 16.309], [1.253, 3.406, 15.3], [9.382, 10.59, 14.653], [7.799, 7.449, 17.734], [5.918, 9.272, 15.537], [4.783, 3.823, 17.993], [8.173, 7.835, 14.976], [7.665, 3.438, 15.529], [2.605, 9.784, 14.049]]}, "run_times": ["melt and quench of 2 cells with the learned potential PET-MAD, 64 runs (162 atoms): 2,123 to 4,220 s each on 4 vCPUs (AMD EPYC, Intel Xeon).", "r²SCAN relaxation, 127 runs (162 atoms): 100 to 1,238 s each on 16 vCPUs (AMD EPYC, Intel Xeon).", "HSE06 single point, 4 runs (162 atoms): 411 to 592 s each on 16 vCPUs (AMD EPYC)."]}